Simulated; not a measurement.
{"formula": "MgPt7Ge2", "space_group": "I4/mmm", "property": "relaxed structure and formation energy", "method": {"name": "r²SCAN", "program": "our DFT code", "known_error": "On alloys and other crystals with few anions or none in our tests, it missed measured formation enthalpies by 0.05 eV per atom and volumes by 1.5% on average. Its competing phases and elements may have used any of our builds. Put on one zero, their energies agreed within 0.13 meV per atom in nine of ten, but about one magnetic run in fifty ended in another state."}, "notes": ["A learned potential took the relaxation's first steps, and DFT finished it. No distortion of lower symmetry was looked for, except any that an order of spins or orbitals brings, so the crystal may be unstable against one.", "The values with spin–orbit coupling rest on a further run, with no atom moved. All the others leave it out. In our tests on six compounds, our DFT code and VASP differed by 0.01 eV per atom on average in the coupling's effect on the formation energy.", "The hull is built from a list of measured and predicted phases of these elements, in the same method. Most of those were relaxed by a learned potential and then loosely by DFT, which in a few left the potential's cell as it was.", "In our tests the cohesive energies of 22 transition metals missed by 0.4 eV per atom on average, and a compound carries its elements' errors in proportion.", "The states at the Fermi level are averaged over about 0.1 eV.", "A label such as Pt1 counts that element's sites, in the structure's order.", "The formation energy is relative to hcp Mg, fcc Pt and diamond Ge.", "Our list of phases has no other structure of this formula, so none was compared."], "values": {"formation_energy_eV_per_atom": -0.514, "energy_above_hull_meV_per_atom": 0, "cohesive_energy_eV_per_atom": 5.44, "band_gap_eV": 0.0, "states_at_fermi_level_per_eV_per_atom": 0.49, "unenhanced_sommerfeld_coefficient_mJ_per_K2_per_mol_of_atoms": 1.16, "density_g_per_cm3": 15.9, "volume_Å3_per_atom": 16.04, "magnetic_order": "none", "formation_energy_with_spin_orbit_eV_per_atom": -0.474, "band_gap_with_spin_orbit_eV": 0.0, "states_at_fermi_level_with_spin_orbit_per_eV_per_atom": 0.52, "dimensions_of_bonding": 3, "is_polar": false, "nearest_neighbours_Å": {"Pt–Ge": 2.49, "Mg–Pt": 2.81, "Pt–Pt": 2.81}, "neighbours": {"Mg": "12 Pt (8 at 2.81 and 4 at 2.83 Å) [cuboctahedron]", "Pt1": "8 Pt at 2.81 Å and 4 Mg at 2.83 Å [cuboctahedron]", "Pt2": "4 Ge at 2.53 Å and 6 Pt (4 at 2.83 and 2 at 3.02 Å)", "Pt3": "2 Ge at 2.49 Å (107° apart), 2 Mg at 2.81 Å and 7 Pt (2 at 2.81, 4 at 2.83 and 1 at 3.02 Å)", "Ge": "8 Pt (4 at 2.49 and 4 at 2.53 Å) [cube]"}, "lowest_mixture_of_other_formulas": [{"formula": "MgPt5Ge", "space_group": "P4/mmm", "share_of_atoms": 0.7, "formation_energy_eV_per_atom": -0.545, "structure_is_from": "Alexandria"}, {"formula": "Pt2Ge", "space_group": "I4/mmm", "share_of_atoms": 0.3, "formation_energy_eV_per_atom": -0.428, "structure_is_by_analogy": true}], "energy_above_that_mixture_meV_per_atom": -4}, "structure": {"cell": {"a": 4.008, "c": 19.96}, "sites": [["Mg", "2a", 0, 0, 0], ["Pt", "2b", 0, 0, 0.5], ["Pt", "4d", 0, 0.5, 0.25], ["Pt", "8g", 0, 0.5, 0.0986], ["Ge", "4e", 0, 0, 0.3271]], "relaxed_in": "r²SCAN", "before_relaxation": {"source": "a calculated one from the Alexandria database", "space_group": "I4/mmm", "cell": {"a": 4.042, "c": 20.181}, "sites": [["Mg", "2a", 0, 0, 0], ["Pt", "2b", 0, 0, 0.5], ["Pt", "4d", 0, 0.5, 0.25], ["Pt", "8g", 0, 0.5, 0.0983], ["Ge", "4e", 0, 0, 0.3272]]}}, "notes_on_the_results": {"notes": ["The relaxed crystal is itself among the listed phases, one from Alexandria.", "No lower state came from starting with parallel or opposed spins."]}, "run_times": {"relaxation_and_ground_state": ["The learned potential PET-MAD, first guess at the structure, which DFT may not use (10 atoms): 10 s on 4 vCPUs (AMD EPYC).", "Our DFT code, r²SCAN single point, 7 runs: from 5 s (10 atoms, 200 k-points, light settings) to 23 s (10 atoms, 576 k-points) on 4 vCPUs (Intel Xeon), summing to 95 s.", "Our DFT code, r²SCAN single point, 2 runs (spin-polarised, light settings): 5 s (10 atoms, 243 k-points) and 20 s (20 atoms, 100 k-points) on 16 vCPUs (AMD EPYC).", "Our DFT code, r²SCAN single point (20 atoms, 100 k-points, spin-polarised, light settings): 3 s on one H100 GPU.", "Our DFT code, r²SCAN relaxation (10 atoms, 256 k-points, 5 steps): 22 s on 16 vCPUs (AMD EPYC).", "Our DFT code, r²SCAN single point with band energies (10 atoms, 288 k-points, bands at 157 k-points): 19 s on 4 vCPUs (Intel Xeon 6975P-C).", "Our DFT code, r²SCAN single point with density of states (10 atoms, 147 k-points, 1,176-point k-mesh for the density of states): 23 s on 4 vCPUs (Intel Xeon Platinum 8488C).", "Our DFT code, r²SCAN+SOC single point with density of states (10 atoms, 147 k-points, 1,176-point k-mesh for the density of states): 14 s on 16 vCPUs (AMD EPYC).", "Together these used 26 vCPU-minutes and 3 s of an H100."]}}